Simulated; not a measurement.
{"formula": "PtGeTe", "space_group": "Pmn2_1", "property": "relaxed structure and formation energy", "method": {"name": "r²SCAN", "program": "our DFT code", "known_error": "On compounds other than oxides and halides in our tests, it missed measured formation enthalpies by 0.06 eV per atom and volumes by 1.6% on average. Its competing phases and elements may have used any of our builds. Put on one zero, their energies agreed within 0.13 meV per atom in nine of ten, but about one magnetic run in fifty ended in another state."}, "notes": ["A learned potential took the relaxation's first steps, and DFT finished it. No distortion of lower symmetry was looked for, except any that an order of spins or orbitals brings, so the crystal may be unstable against one.", "The values with spin–orbit coupling rest on a further run, with no atom moved. All the others leave it out. In our tests on six compounds, our DFT code and VASP differed by 0.01 eV per atom on average in the coupling's effect on the formation energy.", "The hull is built from a list of measured and predicted phases of these elements, in the same method. Most of those were relaxed by a learned potential and then loosely by DFT, which in a few left the potential's cell as it was.", "In our tests the cohesive energies of 22 transition metals missed by 0.4 eV per atom on average, and a compound carries its elements' errors in proportion.", "The states at the Fermi level are averaged over about 0.1 eV.", "The formation energy is relative to fcc Pt, diamond Ge and trigonal Te."], "values": {"formation_energy_eV_per_atom": -0.46, "energy_above_hull_meV_per_atom": 45, "cohesive_energy_eV_per_atom": 4.4, "band_gap_eV": 0.0, "states_at_fermi_level_per_eV_per_atom": 0.11, "unenhanced_sommerfeld_coefficient_mJ_per_K2_per_mol_of_atoms": 0.27, "density_g_per_cm3": 10.12, "volume_Å3_per_atom": 21.62, "magnetic_order": "none", "formation_energy_with_spin_orbit_eV_per_atom": -0.443, "band_gap_with_spin_orbit_eV": 0.0, "states_at_fermi_level_with_spin_orbit_per_eV_per_atom": 0.12, "dimensions_of_bonding": 3, "is_polar": true, "nearest_neighbours_Å": {"Pt–Ge": 2.5, "Pt–Te": 2.68}, "neighbours": {"Pt": "3 Ge (1 at 2.50 and 2 at 2.54 Å) and 3 Te (1 at 2.68 and 2 at 2.71 Å)", "Ge": "3 Pt (1 at 2.50 and 2 at 2.54 Å) and 1 Te at 2.71 Å [1 more Te at 3.43 Å]", "Te": "3 Pt (1 at 2.68 and 2 at 2.71 Å) and 1 Ge at 2.71 Å [TePt₃Ge tetrahedron, angles 94 to 121°]"}, "shortest_distances_of_other_pairs_Å": {"Ge–Ge": 3.73, "Pt–Pt": 3.96}, "lowest_mixture_of_other_formulas": [{"formula": "PtTe2", "space_group": "P-3m1", "share_of_atoms": 0.5, "formation_energy_eV_per_atom": -0.429, "structure_is_from": "the Materials Project"}, {"formula": "Pt2Ge3", "space_group": "Pnma", "share_of_atoms": 0.417, "formation_energy_eV_per_atom": -0.408, "structure_is_from": "the Materials Project"}, {"formula": "Ge", "share_of_atoms": 0.083}], "energy_above_that_mixture_meV_per_atom": -76}, "structure": {"cell": {"a": 3.958, "b": 5.205, "c": 6.297}, "sites": [["Pt", "2a", 0, 0.2257, 0], ["Ge", "2a", 0, 0.0303, 0.3623], ["Te", "2a", 0, 0.4487, 0.6171]], "relaxed_in": "r²SCAN", "before_relaxation": {"source": "a calculated one from the Alexandria database", "space_group": "Pmn2_1", "cell": {"a": 3.993, "b": 5.244, "c": 6.343}, "sites": [["Pt", "2a", 0, 0.2273, 0], ["Ge", "2a", 0, 0.0282, 0.361], ["Te", "2a", 0, 0.4489, 0.617]]}}, "notes_on_the_results": {"notes": ["Through its 3 Te, Pt shares corners with 6 Pt (Pt–Te–Pt 94 to 121°). That count leaves out Ge.", "The crystal lies 45 meV per atom above another structure of this formula, one built by analogy with a form of PtSiTe, in space group Pbca. That structure has a formation energy of −0.506 eV per atom and 21.3 Å³ per atom, and is listed with 24 atoms in its primitive cell. On its own mesh of k-points, that structure's gap is 0.2 eV in r²SCAN (a full calculation, which looks between those k-points, may find it up to 1 eV narrower, or closed).", "No lower state came from starting with parallel spins.", "Its electrons could fill whole bands, but these overlap the next by at least 1.00 eV."]}, "run_times": {"relaxation_and_ground_state": ["The learned potential PET-MAD, first guess at the structure, which DFT may not use (6 atoms): 17 s on 4 vCPUs (AMD EPYC).", "Our DFT code, r²SCAN single point, 5 runs (6 atoms): from 10 s (240 k-points, light settings) to 38 s (672 k-points) on 4 vCPUs (Intel Xeon), summing to 1.8 min.", "Our DFT code, r²SCAN relaxation (6 atoms, 280 k-points, 7 steps): 23 s on 4 vCPUs (Intel Xeon).", "Our DFT code, r²SCAN relaxation (6 atoms, 672 k-points, 5 steps): 25 s on 16 vCPUs (Intel Xeon).", "Our DFT code, r²SCAN single point with band energies (6 atoms, 350 k-points, bands at 290 k-points): 15 s on 16 vCPUs (Intel Xeon).", "Our DFT code, r²SCAN single point with density of states (6 atoms, 180 k-points, 1,440-point k-mesh for the density of states): 49 s on 4 vCPUs (Intel Xeon).", "Our DFT code, r²SCAN+SOC single point with density of states (6 atoms, 180 k-points, 1,440-point k-mesh for the density of states): 63 s on 16 vCPUs (Intel Xeon).", "Together these used 41 vCPU-minutes."]}}